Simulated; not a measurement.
{"formula": "Ru2Ir", "space_group": "Pnma", "property": "Mössbauer parameters", "of": {"nucleus": "99Ru"}, "method": {"name": "r²SCAN", "program": "dft", "known_error": "In our tests its isomer shifts missed 11 measured ones by 0.06 mm/s on average, of a range of 1.9."}, "notes": ["The parameters are for atoms at rest. Velocities are for the γ ray of 89.4 keV. The coupling is eQVzz, for the excited level's tabulated quadrupole moment Q of +231 mb (Stone, IAEA, INDC(NDS)-0833, 2021). A site's number counts its element's sites in the structure's order.", "The isomer shift is against Ru metal, from the density at the nucleus by a straight line that is fitted to the measured shifts of 11 sites. Four of those are complex ions, which we calculated in salts of our own choice. We haven't compared this nucleus's calculated couplings with measured ones.", "Spin–orbit coupling is left out, which can move the gradients at and beside Ir. In our tests it moved some heavy elements' by next to nothing, and Bi's in Bi₂Se₃ by over half."], "caution": "Some of these results are doubtful; see the notes after them.", "values": {"sites": {"Ru1": {"isomer_shift_mm_per_s": -0.07, "quadrupole_coupling_mm_per_s": -0.05, "Vzz_1e21_V_per_m2": -0.6, "asymmetry": 0.39, "Vzz_axis": "along b"}, "Ru2": {"isomer_shift_mm_per_s": -0.08, "quadrupole_coupling_mm_per_s": 0.02}}, "mean_isomer_shift_mm_per_s": -0.07}, "structure": {"cell": {"a": 4.704, "b": 4.294, "c": 8.149}, "sites": [["Ru", "4c", 0.166, 0.25, 0.0002], ["Ru", "4c", 0.1676, 0.25, 0.3337], ["Ir", "4c", 0.167, 0.25, 0.666]], "relaxed_in": "r²SCAN", "starting_structure": "a calculated one from the Alexandria database"}, "ground_state": {"method": "r²SCAN", "program": "dft", "energy_above_hull_meV_per_atom": 0, "magnetic_order": "none"}, "notes_on_the_results": {"notes": ["At Ru1, a coarser mesh of k-points changes the quadrupole coupling by 0.01 mm/s.", "At Ru2, a coarser mesh of k-points changes the quadrupole coupling by 0.01 mm/s.", "So its gradient, in 10²¹ V/m², isn't given as a value: Vzz = +0.26 towards a neighbouring Ru and η = 0.71.", "By Löwdin's projections, Ru1's d orbitals hold 7.19 electrons, and dxy + dx²−y² − (dxz + dyz)/2 − dz² is +0.03, with z along the axis of Vzz; Ru2's d orbitals hold 7.20 electrons, and dxy + dx²−y² − (dxz + dyz)/2 − dz² is −0.03, with z along the axis of Vzz. These counts move charge from anions to cations, so they compare only between sites with like neighbours, and to about 0.03 electron. A positive imbalance makes Vzz more positive, but uneven p orbitals, which aren't counted, often outweigh it."]}, "run_times": {"this_property": ["r²SCAN single point with electric field gradients (12 atoms, 1,100 k-points): 22 s on 16 vCPUs (Intel Xeon).", "r²SCAN single point with electric field gradients (12 atoms, 540 k-points): 56 s on 4 vCPUs (Intel Xeon).", "r²SCAN single point (12 atoms, 540 k-points): 75 s on 4 vCPUs (Intel Xeon).", "Together these used 15 vCPU-minutes."]}}